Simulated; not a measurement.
{"material": "FeB₄ on 3C-SiC(110)", "family": "contacts to silicon carbide", "design": {"semiconductor": "3C-SiC", "face": "(110)", "contact": "FeB4"}, "name": "FeB₄ on 3C-SiC(110)", "semiconductor": "3C-SiC", "semiconductor_face": "(110)", "contact": "FeB4", "contact_structure": "relaxed from COD 1512396", "contact_space_group": "Pnnm", "spin": "none, so any magnetic order is left out", "terminating_element": null, "segregated_element": null, "method": "Periodic cells of alternating semiconductor and contact, each with two interfaces and its own orientation of the contact, which takes the strain. The learned potential PET-MAD chose each cell's endings and arrangement. Our DFT code then relaxed all but the semiconductor's middle in r²SCAN (PAW, 480 eV). A barrier joins r²SCAN's Fermi level to the bulk's HSE06 band edges through the electrostatic potential in that middle, with spin–orbit coupling in the valence edge. It and the interface energy are means of the cell's two interfaces. The interface energy is against the bulk semiconductor and the strained contact, whose strain energy is the learned potential's, at the chemical potentials given, which are in the middle of any range that is left free, and against the pure element for any added atoms. That with no reservoir has each cell at the potentials that favour it least, of those that the two crystals allow. A relaxation has settled once its forces are under 0.12 eV/Å and the next step promises under 0.03 eV, or once they are under 0.35 eV/Å and two steps have gained under 0.03 eV.", "check_against_measurements": {"summary": "This method failed its comparison with measurements on such contacts. Against 8 published barriers of cleanly laid or reacted contacts on bare 6H-SiC, it was 0.39 eV off (root mean square), and 0.18 eV too high on average. Seven more, on oxygen-covered 3C-SiC, were 0.71 eV too low. Over all 15, the difference between two contacts was 0.51 eV off, which is worse than the 0.41 eV of predicting none, and had the right sign in only 12 of 23 pairs that differ by 0.2 eV or more. Most compounds, and interface energies, are unchecked. The calculated gaps are 0.11 to 0.14 eV under the measured ones in Hara's thesis (Kyoto University). So these values are this method's, and aren't known to be a real contact's.", "properties": {}}, "notes": ["every interface is clean and at 0 K; the search lets the outer 3 to 4 Å of each crystal mix, which for a reactive metal can take up most or all of the contact, as that may be only 11 Å thick", "the search is short and can miss the lowest arrangement, and the barriers have no image lowering or band bending", "the k-mesh is shifted to leave out the zone's centre, so states at a band's very edge aren't sampled; a negative barrier means that the Fermi level lies in the band, and its size is rough", "VASP supplied the band edges' small steps from the k-mesh to the true extrema, and the spin–orbit shift"], "caution": "Some of these results are doubtful; see the notes after them.", "electron_barrier_eV": 0.51, "hole_barrier_eV": 1.71, "hse06_band_gap_eV": 2.22, "interface_energy_J_per_m2": 2.33, "interface_energy_with_no_reservoir_J_per_m2": 2.49, "values_are": "means over the cells", "cells_without_a_result": 0, "barrier_standard_error_eV": 0.26, "barrier_standard_error_is": "from these cells' scatter", "chemical_potentials_against_the_elements_eV": {"Si": -0.36, "C": -0.36, "Fe": -0.23, "B": -0.06}, "cells": [{"contact_face": "(010)", "contact_strains_percent": [2.7, -3.5], "area_angstrom2": 26.8, "formula": "C28B45Fe12Si28", "electron_barrier_eV": 0.93, "hole_barrier_eV": 1.29, "interface_energy_J_per_m2": 1.68, "rough_electron_barriers_at_the_semiconductors_upper_and_lower_faces_from_the_field_in_its_middle_eV": [1.56, 0.3], "k_mesh": [6, 6, 1], "largest_force_eV_per_angstrom": 0.172, "relaxation_settled": true, "thickest_mixed_layer_angstrom": 0.0, "contact_atoms": 57, "contact_atoms_over_3.6_angstrom_from_the_semiconductors": 40, "structure_from_the_learned_potential": {"lattice_angstrom": [[3.079, 4.354, 0.0], [-3.079, 4.354, 0.0], [0.0, 4.263, 37.281]], "species": ["B", "B", "B", "B", "B", "B", "B", "B", "Fe", "Fe", "B", "B", "B", "Si", "Si", "C", "C", "Si", "C", "C", "Si", "C", "C", "Si", "Si", "Si", "C", "Si", "C", "Si", "C", "Si", "C", "Si", "C", "Si", "C", "Si", "C", "Si", "C", "Si", "C", "Si", "C", "Si", "C", "Si", "C", "Si", "C", "Si", "C", "Si", "C", "Si", "C", "C", "C", "Si", "Si", "C", "C", "Si", "Si", "C", "C", "Si", "Si", "B", "B", "Fe", "Fe", "B", "B", "B", "B", "B", "B", "B", "B", "Fe", "Fe", "B", "B", "B", "B", "B", "B", "B", "B", "Fe", "Fe", "B", "B", "B", "B", "B", "B", "B", "B", "Fe", "Fe", "B", "B", "B", "B", "B", "B", "B", "B", "Fe", "Fe"], "cartesian_positions_angstrom": [[-0.014, 6.903, -14.012], [0.01, 2.549, -14.012], [-3.055, 4.379, -13.741], [-0.023, 4.377, -13.74], [-1.538, 6.423, -12.991], [-1.539, 2.241, -12.938], [1.537, 4.761, -12.892], [-1.54, 4.68, -12.733], [0.178, 3.346, -12.12], [-0.178, 7.704, -12.121], [-1.542, 6.112, -11.394], [-1.542, 2.263, -11.247], [1.539, 4.586, -11.232], [-2.965, 4.271, -10.043], [-0.113, 4.272, -10.044], [1.537, 5.555, -10.016], [-1.54, 5.466, -9.994], [1.539, 2.187, -8.473], [0.001, 7.615, -8.471], [-0.001, 3.262, -8.471], [-1.539, 2.172, -8.444], [-1.539, 5.447, -6.935], [1.539, 5.436, -6.926], [0.003, 0.001, -6.929], [-0.003, 4.355, -6.929], [-1.538, 6.53, -5.387], [0.002, 7.618, -5.394], [-1.539, 2.176, -5.383], [-0.0, 3.264, -5.394], [-3.079, 4.354, -3.848], [-1.539, 5.442, -3.848], [0.0, 4.354, -3.848], [1.539, 5.442, -3.848], [-1.539, 6.531, -2.309], [0.0, 7.619, -2.309], [-1.539, 2.177, -2.309], [0.0, 3.265, -2.309], [-3.079, 4.354, -0.77], [-1.539, 5.442, -0.77], [0.0, 4.354, -0.77], [1.539, 5.442, -0.77], [-1.539, 6.531, 0.77], [0.0, 7.619, 0.77], [-1.539, 2.177, 0.77], [0.0, 3.265, 0.77], [-3.079, 4.354, 2.309], [-1.539, 5.442, 2.309], [0.0, 4.354, 2.309], [1.539, 5.442, 2.309], [-1.539, 6.531, 3.848], [0.0, 7.619, 3.848], [-1.539, 2.177, 3.848], [0.0, 3.265, 3.848], [-3.078, 4.354, 5.396], [-1.539, 5.444, 5.387], [0.0, 4.354, 5.396], [1.54, 5.444, 5.387], [0.0, 7.62, 6.925], [0.0, 3.266, 6.925], [-1.539, 2.178, 6.942], [1.539, 2.178, 6.942], [-1.539, 5.438, 8.469], [1.54, 5.438, 8.469], [0.001, 4.36, 8.472], [0.001, 0.006, 8.472], [0.002, 7.625, 9.976], [0.002, 3.271, 9.976], [-1.537, 6.49, 10.063], [1.542, 6.49, 10.063], [0.012, 8.317, 11.34], [0.011, 3.963, 11.34], [1.545, 5.431, 12.101], [-1.534, 5.431, 12.101], [0.005, 2.501, 12.738], [0.006, 6.854, 12.738], [0.004, 8.608, 12.955], [0.004, 4.254, 12.955], [1.544, 6.498, 13.683], [-1.534, 6.499, 13.683], [1.539, 4.658, 13.998], [-1.54, 4.659, 13.999], [0.005, 7.57, 14.717], [0.002, 3.217, 14.717], [-1.538, 6.142, 15.362], [1.541, 6.14, 15.361], [-1.534, 4.337, 15.64], [1.544, 4.334, 15.639], [0.001, 2.137, 16.339], [0.002, 6.491, 16.339], [0.004, 8.321, 16.632], [0.001, 3.967, 16.631], [-1.538, 5.412, 17.323], [1.541, 5.407, 17.321], [-0.002, 2.485, 17.997], [0.002, 6.838, 17.997], [0.006, 8.659, 18.278], [-0.0, 4.306, 18.278], [-1.537, 6.493, 18.974], [1.542, 6.482, 18.973], [-1.54, 4.669, 19.26], [1.539, 4.66, 19.252], [0.011, 7.583, 19.938], [-0.008, 3.23, 19.938], [-1.54, 6.156, 20.623], [1.539, 6.137, 20.624], [-1.537, 4.333, 20.919], [1.542, 4.305, 20.896], [-0.008, 2.152, 21.614], [0.008, 6.504, 21.614], [0.001, 8.317, 21.876], [0.002, 3.965, 21.876], [-1.54, 5.432, 22.557], [1.54, 5.367, 22.535]]}, "structure_relaxed_in_r2scan": {"lattice_angstrom": [[3.079, 4.354, 0.0], [-3.079, 4.354, 0.0], [0.001, 4.258, 37.307]], "species": ["B", "B", "B", "B", "B", "B", "B", "B", "Fe", "Fe", "B", "B", "B", "Si", "Si", "C", "C", "Si", "C", "C", "Si", "C", "C", "Si", "Si", "Si", "C", "Si", "C", "Si", "C", "Si", "C", "Si", "C", "Si", "C", "Si", "C", "Si", "C", "Si", "C", "Si", "C", "Si", "C", "Si", "C", "Si", "C", "Si", "C", "Si", "C", "Si", "C", "C", "C", "Si", "Si", "C", "C", "Si", "Si", "C", "C", "Si", "Si", "B", "B", "Fe", "Fe", "B", "B", "B", "B", "B", "B", "B", "B", "Fe", "Fe", "B", "B", "B", "B", "B", "B", "B", "B", "Fe", "Fe", "B", "B", "B", "B", "B", "B", "B", "B", "Fe", "Fe", "B", "B", "B", "B", "B", "B", "B", "B", "Fe", "Fe"], "cartesian_positions_angstrom": [[-0.016, 6.913, -14.013], [0.016, 2.56, -14.013], [-3.05, 4.388, -13.749], [-0.028, 4.389, -13.749], [-1.539, 6.432, -13.003], [-1.539, 2.244, -12.927], [1.539, 4.767, -12.895], [-1.539, 4.715, -12.743], [0.19, 3.358, -12.15], [-0.19, 7.712, -12.149], [-1.54, 6.134, -11.409], [-1.539, 2.27, -11.249], [1.54, 4.598, -11.23], [-2.962, 4.257, -10.046], [-0.117, 4.258, -10.046], [1.539, 5.562, -10.022], [-1.539, 5.455, -10.007], [1.539, 2.177, -8.476], [-0.002, 7.616, -8.465], [0.002, 3.262, -8.466], [-1.539, 2.172, -8.439], [-1.539, 5.444, -6.936], [1.539, 5.436, -6.927], [0.003, 0.001, -6.928], [-0.003, 4.355, -6.928], [-1.539, 6.53, -5.386], [0.001, 7.619, -5.394], [-1.539, 2.178, -5.38], [-0.001, 3.265, -5.394], [-3.079, 4.354, -3.848], [-1.539, 5.442, -3.848], [0.0, 4.354, -3.848], [1.539, 5.442, -3.848], [-1.539, 6.531, -2.309], [0.0, 7.619, -2.309], [-1.539, 2.177, -2.309], [0.0, 3.265, -2.309], [-3.079, 4.354, -0.77], [-1.539, 5.442, -0.77], [0.0, 4.354, -0.77], [1.539, 5.442, -0.77], [-1.539, 6.531, 0.77], [0.0, 7.619, 0.77], [-1.539, 2.177, 0.77], [0.0, 3.265, 0.77], [-3.079, 4.354, 2.309], [-1.539, 5.442, 2.309], [0.0, 4.354, 2.309], [1.539, 5.442, 2.309], [-1.539, 6.531, 3.848], [0.0, 7.619, 3.848], [-1.539, 2.177, 3.848], [0.0, 3.265, 3.848], [-3.078, 4.352, 5.392], [-1.539, 5.44, 5.384], [0.0, 4.352, 5.392], [1.54, 5.44, 5.384], [0.0, 7.611, 6.923], [0.001, 3.259, 6.924], [-1.538, 2.174, 6.933], [1.539, 2.173, 6.932], [-1.538, 5.427, 8.459], [1.54, 5.428, 8.46], [0.001, 4.348, 8.462], [0.0, -0.005, 8.462], [0.0, 7.607, 9.979], [0.002, 3.253, 9.98], [-1.538, 6.478, 10.031], [1.54, 6.48, 10.032], [-0.003, 8.32, 11.336], [0.009, 3.966, 11.337], [1.539, 5.456, 12.137], [-1.539, 5.454, 12.136], [0.002, 2.543, 12.744], [0.0, 6.897, 12.744], [-0.0, 8.646, 12.956], [0.002, 4.293, 12.956], [1.54, 6.53, 13.701], [-1.538, 6.522, 13.698], [1.54, 4.689, 14.008], [-1.538, 4.682, 14.008], [-0.008, 7.586, 14.738], [0.01, 3.233, 14.738], [-1.538, 6.159, 15.38], [1.54, 6.167, 15.379], [-1.538, 4.367, 15.645], [1.54, 4.377, 15.647], [0.002, 2.18, 16.356], [-0.0, 6.534, 16.356], [0.001, 8.361, 16.626], [0.002, 4.007, 16.626], [-1.538, 5.433, 17.348], [1.54, 5.44, 17.346], [0.003, 2.497, 18.022], [-0.0, 6.851, 18.022], [0.001, 8.668, 18.284], [0.001, 4.313, 18.284], [-1.538, 6.488, 18.997], [1.54, 6.501, 18.997], [-1.538, 4.668, 19.265], [1.54, 4.677, 19.251], [-0.009, 7.605, 19.949], [0.011, 3.251, 19.95], [-1.538, 6.186, 20.659], [1.54, 6.184, 20.651], [-1.538, 4.362, 20.932], [1.54, 4.358, 20.91], [-0.007, 2.19, 21.641], [0.01, 6.545, 21.641], [0.003, 8.356, 21.884], [-0.0, 4.001, 21.884], [-1.537, 5.446, 22.57], [1.539, 5.399, 22.536]]}}, {"contact_face": "(010)", "contact_strains_percent": [2.7, -3.5], "area_angstrom2": 40.2, "formula": "C48B68Fe20Si48", "electron_barrier_eV": 0.04, "hole_barrier_eV": 2.18, "interface_energy_J_per_m2": 2.38, "rough_electron_barriers_at_the_semiconductors_upper_and_lower_faces_from_the_field_in_its_middle_eV": [0.35, -0.26], "k_mesh": [6, 4, 1], "largest_force_eV_per_angstrom": 0.101, "relaxation_settled": true, "thickest_mixed_layer_angstrom": 0.0, "contact_atoms": 88, "contact_atoms_over_3.6_angstrom_from_the_semiconductors": 60, "structure_from_the_learned_potential": {"lattice_angstrom": [[3.079, 4.354, 0.0], [-6.157, 4.354, 0.0], [3.59, -0.449, 40.485]], "species": ["B", "B", "B", "B", "B", "B", "B", "B", "B", "B", "B", "B", "Fe", "Fe", "Fe", "Fe", "B", "B", "B", "B", "C", "C", "C", "Si", "Si", "Si", "Si", "Si", "C", "C", "C", "Si", "C", "C", "C", "Si", "Si", "Si", "C", "C", "C", "Si", "Si", "Si", "Si", "C", "Si", "C", "Si", "C", "Si", "C", "Si", "C", "Si", "C", "Si", "C", "Si", "C", "Si", "C", "Si", "C", "Si", "C", "Si", "C", "Si", "C", "Si", "C", "Si", "C", "Si", "C", "Si", "C", "Si", "C", "Si", "C", "Si", "C", "Si", "C", "Si", "C", "Si", "C", "Si", "C", "Si", "Si", "C", "Si", "C", "C", "Si", "C", "C", "Si", "C", "Si", "C", "Si", "C", "Si", "Si", "C", "Si", "C", "C", "Si", "Si", "C", "B", "B", "B", "B", "Fe", "Fe", "Fe", "Fe", "B", "B", "B", "B", "B", "B", "B", "B", "B", "B", "B", "B", "Fe", "Fe", "Fe", "B", "B", "B", "B", "B", "B", "B", "B", "B", "B", "B", "B", "Fe", "Fe", "Fe", "B", "B", "B", "B", "B", "B", "B", "B", "B", "B", "B", "B", "Fe", "Fe", "Fe", "B", "B", "B", "B", "B", "B", "B", "B", "B", "B", "B", "B", "Fe", "Fe", "Fe"], "cartesian_positions_angstrom": [[-5.07, 4.443, -15.622], [0.123, 3.016, -15.568], [-0.96, 5.856, -15.522], [-2.7, 5.226, -15.444], [-1.646, 2.362, -15.362], [2.43, 3.866, -15.311], [0.947, 1.674, -14.573], [-0.068, 4.581, -14.472], [-4.199, 3.03, -14.467], [-3.492, 6.624, -14.464], [-2.474, 3.655, -14.458], [1.676, 5.202, -14.364], [-0.634, 2.736, -13.756], [-5.723, 4.246, -13.715], [-1.925, 5.436, -13.694], [0.278, 6.208, -13.188], [-4.228, 5.61, -13.169], [-3.476, 3.995, -13.001], [-3.048, 6.845, -12.8], [-0.155, 4.424, -12.706], [-0.03, 3.291, -11.604], [-3.172, 3.274, -11.585], [-3.068, 7.686, -11.528], [-1.497, 6.419, -11.522], [-1.555, 2.192, -11.488], [1.511, 2.248, -11.466], [0.023, 0.023, -10.029], [-3.099, 4.328, -10.029], [-1.536, 1.081, -10.004], [-4.607, 5.46, -10.001], [-1.557, 5.392, -9.995], [-0.005, 4.354, -9.996], [-3.072, 7.63, -8.487], [-3.088, 3.253, -8.487], [0.004, 3.26, -8.476], [-1.549, 6.522, -8.462], [-1.54, 2.176, -8.454], [1.551, 2.184, -8.45], [-1.543, 5.437, -6.933], [-1.54, 1.088, -6.929], [-4.613, 5.444, -6.928], [-3.081, 4.348, -6.93], [0.004, 0.005, -6.928], [-0.001, 4.355, -6.923], [-1.541, 6.529, -5.385], [-3.08, 3.262, -5.395], [-4.616, 6.532, -5.382], [-3.078, 7.621, -5.396], [-1.539, 2.177, -5.382], [0.0, 3.264, -5.393], [-3.079, 4.354, -3.848], [-1.539, 5.442, -3.848], [-6.157, 4.354, -3.848], [-4.618, 5.442, -3.848], [0.0, 4.354, -3.848], [-1.539, 1.088, -3.848], [-1.539, 6.531, -2.309], [-3.079, 3.265, -2.309], [-4.618, 6.531, -2.309], [-3.079, 7.619, -2.309], [-1.539, 2.177, -2.309], [0.0, 3.265, -2.309], [-3.079, 4.354, -0.77], [-1.539, 5.442, -0.77], [-6.157, 4.354, -0.77], [-4.618, 5.442, -0.77], [0.0, 4.354, -0.77], [-1.539, 1.088, -0.77], [-1.539, 6.531, 0.77], [-3.079, 3.265, 0.77], [-4.618, 6.531, 0.77], [-3.079, 7.619, 0.77], [-1.539, 2.177, 0.77], [0.0, 3.265, 0.77], [-3.079, 4.354, 2.309], [-1.539, 5.442, 2.309], [-6.157, 4.354, 2.309], [-4.618, 5.442, 2.309], [0.0, 4.354, 2.309], [-1.539, 1.088, 2.309], [-1.539, 6.531, 3.848], [-3.079, 3.265, 3.848], [-4.618, 6.531, 3.848], [-3.079, 7.619, 3.848], [-1.539, 2.177, 3.848], [0.0, 3.265, 3.848], [-3.078, 4.354, 5.389], [-1.537, 5.442, 5.394], [-6.159, 4.351, 5.384], [-4.62, 5.439, 5.388], [0.001, 4.352, 5.394], [-1.54, 1.089, 5.388], [-1.54, 2.176, 6.928], [1.533, 2.171, 6.928], [-3.08, 7.606, 6.917], [-1.532, 6.53, 6.936], [-3.076, 3.271, 6.934], [-0.001, 3.265, 6.942], [3.064, 4.338, 8.447], [-1.539, 1.086, 8.46], [-4.633, 5.428, 8.471], [-3.07, 4.367, 8.471], [-1.522, 5.448, 8.494], [0.007, 4.349, 8.493], [-3.094, 7.561, 9.958], [-1.537, 2.17, 10.006], [-3.05, 3.29, 10.009], [-1.512, 6.569, 10.014], [1.516, 2.148, 10.012], [-0.018, 3.268, 10.057], [3.025, 4.275, 11.465], [1.55, 5.395, 11.469], [-4.638, 5.32, 11.553], [-2.985, 4.336, 11.569], [0.036, 4.321, 11.662], [-1.573, 5.633, 11.67], [-2.184, 6.683, 12.698], [-4.732, 6.32, 12.717], [-1.546, 1.702, 12.903], [-2.406, 3.22, 13.158], [-3.678, 7.764, 13.484], [0.035, 3.149, 13.658], [-4.619, 4.371, 13.653], [-0.606, 5.85, 13.742], [-0.377, 1.181, 14.274], [-1.556, 3.986, 14.495], [-2.286, 6.822, 14.434], [1.048, 4.858, 14.397], [-4.325, 6.174, 14.465], [-3.179, 3.326, 14.66], [-5.74, 4.114, 15.259], [-1.653, 5.496, 15.379], [-0.597, 2.692, 15.431], [1.149, 3.316, 15.408], [-4.031, 4.704, 15.574], [0.084, 6.115, 15.636], [-2.229, 3.71, 16.385], [-3.256, 6.643, 16.24], [1.912, 5.161, 16.272], [-1.378, 5.633, 17.024], [-5.486, 4.204, 16.951], [-0.469, 2.698, 17.084], [-3.778, 4.814, 17.242], [1.279, 3.328, 17.148], [0.356, 6.24, 17.273], [-1.222, 4.082, 18.007], [-2.25, 6.985, 17.923], [-0.196, 1.133, 17.954], [-2.946, 3.472, 18.263], [-3.973, 6.378, 18.197], [1.162, 4.88, 18.213], [-4.798, 4.442, 18.917], [0.336, 2.968, 18.909], [-0.691, 5.896, 18.931], [-1.536, 3.967, 19.641], [-2.561, 6.869, 19.586], [-0.51, 1.036, 19.608], [-3.259, 3.357, 19.9], [-4.272, 6.258, 19.868], [0.846, 4.79, 19.876], [-1.715, 5.542, 20.585], [-2.735, 8.428, 20.581], [-0.693, 2.61, 20.579], [-4.102, 4.688, 20.86], [1.028, 3.217, 20.843], [0.004, 6.141, 20.858], [-2.228, 3.723, 21.55], [-3.261, 6.615, 21.534], [1.866, 5.142, 21.542], [-1.396, 5.659, 22.234], [-5.504, 4.186, 22.244], [-0.392, 2.713, 22.236], [-3.779, 4.796, 22.515], [1.326, 3.315, 22.494], [0.332, 6.273, 22.499], [-1.197, 4.078, 23.219], [-2.265, 6.979, 23.24], [-0.228, 1.134, 23.249], [-2.912, 3.488, 23.494], [-3.973, 6.359, 23.442], [1.118, 4.881, 23.41], [-4.777, 4.463, 24.182], [0.337, 2.942, 24.157], [-0.664, 5.926, 24.144]]}, "structure_relaxed_in_r2scan": {"lattice_angstrom": [[3.079, 4.354, 0.0], [-6.157, 4.354, 0.0], [3.6, -0.474, 40.478]], "species": ["B", "B", "B", "B", "B", "B", "B", "B", "B", "B", "B", "B", "Fe", "Fe", "Fe", "Fe", "B", "B", "B", "B", "C", "C", "C", "Si", "Si", "Si", "Si", "Si", "C", "C", "C", "Si", "C", "C", "C", "Si", "Si", "Si", "C", "C", "C", "Si", "Si", "Si", "Si", "C", "Si", "C", "Si", "C", "Si", "C", "Si", "C", "Si", "C", "Si", "C", "Si", "C", "Si", "C", "Si", "C", "Si", "C", "Si", "C", "Si", "C", "Si", "C", "Si", "C", "Si", "C", "Si", "C", "Si", "C", "Si", "C", "Si", "C", "Si", "C", "Si", "C", "Si", "C", "Si", "C", "Si", "Si", "C", "Si", "C", "C", "Si", "C", "C", "Si", "C", "Si", "C", "Si", "C", "Si", "Si", "C", "Si", "C", "C", "Si", "Si", "C", "B", "B", "B", "B", "Fe", "Fe", "Fe", "Fe", "B", "B", "B", "B", "B", "B", "B", "B", "B", "B", "B", "B", "Fe", "Fe", "Fe", "B", "B", "B", "B", "B", "B", "B", "B", "B", "B", "B", "B", "Fe", "Fe", "Fe", "B", "B", "B", "B", "B", "B", "B", "B", "B", "B", "B", "B", "Fe", "Fe", "Fe", "B", "B", "B", "B", "B", "B", "B", "B", "B", "B", "B", "B", "Fe", "Fe", "Fe"], "cartesian_positions_angstrom": [[-5.059, 4.459, -15.621], [0.128, 3.035, -15.569], [-0.953, 5.891, -15.516], [-2.682, 5.267, -15.464], [-1.621, 2.403, -15.414], [2.441, 3.894, -15.307], [0.952, 1.69, -14.595], [-0.078, 4.603, -14.473], [-4.181, 3.073, -14.476], [-3.492, 6.652, -14.478], [-2.472, 3.669, -14.477], [1.66, 5.254, -14.406], [-0.677, 2.757, -13.792], [-5.704, 4.288, -13.726], [-1.954, 5.466, -13.721], [0.293, 6.161, -13.143], [-4.213, 5.648, -13.198], [-3.447, 4.014, -13.035], [-3.054, 6.865, -12.802], [-0.07, 4.399, -12.7], [-0.016, 3.281, -11.58], [-3.172, 3.295, -11.601], [-3.061, 7.702, -11.524], [-1.489, 6.426, -11.54], [-1.566, 2.194, -11.479], [1.523, 2.248, -11.467], [0.02, 0.033, -10.026], [-3.096, 4.333, -10.043], [-1.533, 1.088, -9.983], [-4.606, 5.464, -9.998], [-1.554, 5.405, -9.997], [-0.003, 4.36, -9.999], [-3.073, 7.634, -8.486], [-3.088, 3.256, -8.489], [0.004, 3.266, -8.47], [-1.549, 6.526, -8.472], [-1.539, 2.182, -8.453], [1.55, 2.19, -8.459], [-1.543, 5.442, -6.934], [-1.54, 1.092, -6.924], [-4.615, 5.449, -6.933], [-3.082, 4.352, -6.937], [0.004, 0.007, -6.931], [-0.001, 4.359, -6.924], [-1.542, 6.53, -5.387], [-3.08, 3.265, -5.397], [-4.615, 6.529, -5.385], [-3.079, 7.622, -5.396], [-1.54, 2.178, -5.382], [0.002, 3.264, -5.392], [-3.079, 4.354, -3.848], [-1.539, 5.442, -3.848], [-6.157, 4.354, -3.848], [-4.618, 5.442, -3.848], [0.0, 4.354, -3.848], [-1.539, 1.088, -3.848], [-1.539, 6.531, -2.309], [-3.079, 3.265, -2.309], [-4.618, 6.531, -2.309], [-3.079, 7.619, -2.309], [-1.539, 2.177, -2.309], [0.0, 3.265, -2.309], [-3.079, 4.354, -0.77], [-1.539, 5.442, -0.77], [-6.157, 4.354, -0.77], [-4.618, 5.442, -0.77], [0.0, 4.354, -0.77], [-1.539, 1.088, -0.77], [-1.539, 6.531, 0.77], [-3.079, 3.265, 0.77], [-4.618, 6.531, 0.77], [-3.079, 7.619, 0.77], [-1.539, 2.177, 0.77], [0.0, 3.265, 0.77], [-3.079, 4.354, 2.309], [-1.539, 5.442, 2.309], [-6.157, 4.354, 2.309], [-4.618, 5.442, 2.309], [0.0, 4.354, 2.309], [-1.539, 1.088, 2.309], [-1.539, 6.531, 3.848], [-3.079, 3.265, 3.848], [-4.618, 6.531, 3.848], [-3.079, 7.619, 3.848], [-1.539, 2.177, 3.848], [0.0, 3.265, 3.848], [-3.08, 4.356, 5.391], [-1.539, 5.442, 5.39], [-6.161, 4.354, 5.385], [-4.621, 5.44, 5.386], [-0.001, 4.352, 5.394], [-1.543, 1.088, 5.384], [-1.544, 2.177, 6.926], [1.528, 2.174, 6.928], [-3.087, 7.611, 6.913], [-1.538, 6.536, 6.933], [-3.079, 3.273, 6.928], [-0.006, 3.266, 6.935], [3.054, 4.343, 8.447], [-1.547, 1.089, 8.456], [-4.641, 5.43, 8.469], [-3.077, 4.369, 8.468], [-1.53, 5.451, 8.486], [-0.0, 4.352, 8.486], [-3.101, 7.572, 9.952], [-1.542, 2.175, 10.002], [-3.054, 3.301, 10.001], [-1.515, 6.583, 10.005], [1.508, 2.152, 10.014], [-0.026, 3.274, 10.04], [3.02, 4.266, 11.482], [1.548, 5.402, 11.468], [-4.65, 5.337, 11.555], [-2.996, 4.365, 11.564], [0.033, 4.337, 11.644], [-1.584, 5.662, 11.656], [-2.149, 6.741, 12.682], [-4.805, 6.331, 12.73], [-1.592, 1.71, 12.904], [-2.391, 3.252, 13.144], [-3.714, 7.725, 13.502], [-0.007, 3.177, 13.64], [-4.657, 4.395, 13.656], [-0.602, 5.86, 13.738], [-0.393, 1.187, 14.226], [-1.556, 4.003, 14.478], [-2.278, 6.84, 14.411], [1.044, 4.87, 14.367], [-4.201, 6.134, 14.457], [-3.173, 3.332, 14.632], [-5.757, 4.128, 15.24], [-1.616, 5.51, 15.36], [-0.591, 2.676, 15.394], [1.124, 3.322, 15.401], [-4.012, 4.689, 15.55], [0.111, 6.117, 15.598], [-2.215, 3.718, 16.37], [-3.217, 6.644, 16.24], [1.916, 5.176, 16.28], [-1.388, 5.634, 17.013], [-5.48, 4.204, 16.934], [-0.431, 2.715, 17.047], [-3.787, 4.808, 17.212], [1.31, 3.34, 17.131], [0.341, 6.24, 17.245], [-1.22, 4.075, 17.983], [-2.245, 6.99, 17.919], [-0.19, 1.145, 17.936], [-2.949, 3.469, 18.224], [-3.972, 6.376, 18.159], [1.168, 4.89, 18.18], [-4.788, 4.449, 18.906], [0.352, 2.984, 18.896], [-0.683, 5.894, 18.92], [-1.502, 3.974, 19.627], [-2.521, 6.88, 19.585], [-0.467, 1.06, 19.599], [-3.227, 3.365, 19.865], [-4.244, 6.268, 19.833], [0.89, 4.809, 19.843], [-1.684, 5.544, 20.58], [-2.706, 8.441, 20.577], [-0.65, 2.632, 20.571], [-4.063, 4.698, 20.826], [1.074, 3.243, 20.802], [0.035, 6.153, 20.825], [-2.219, 3.719, 21.525], [-3.251, 6.616, 21.503], [1.883, 5.166, 21.516], [-1.404, 5.656, 22.233], [-5.511, 4.179, 22.244], [-0.394, 2.716, 22.235], [-3.782, 4.786, 22.486], [1.331, 3.324, 22.459], [0.326, 6.27, 22.477], [-1.209, 4.076, 23.208], [-2.264, 6.98, 23.23], [-0.213, 1.144, 23.25], [-2.916, 3.488, 23.476], [-3.987, 6.357, 23.399], [1.129, 4.891, 23.383], [-4.764, 4.457, 24.145], [0.348, 2.977, 24.109], [-0.648, 5.924, 24.113]]}}, {"contact_face": "(011)", "contact_strains_percent": [1.8, -3.5], "area_angstrom2": 53.6, "formula": "C51B80Fe27Si52", "electron_barrier_eV": 0.57, "hole_barrier_eV": 1.65, "interface_energy_J_per_m2": 2.93, "k_mesh": [4, 4, 1], "largest_force_eV_per_angstrom": 0.081, "relaxation_settled": true, "thickest_mixed_layer_angstrom": 0.0, "contact_atoms": 107, "contact_atoms_over_3.6_angstrom_from_the_semiconductors": 68, "structure_from_the_learned_potential": {"lattice_angstrom": [[6.157, 4.354, 0.0], [-6.157, 4.354, 0.0], [-1.264, -2.26, 34.381]], "species": ["Fe", "Fe", "Fe", "Fe", "B", "B", "B", "B", "B", "B", "B", "B", "B", "B", "B", "B", "B", "B", "B", "B", "Fe", "Fe", "Fe", "Fe", "Fe", "Fe", "Si", "C", "Si", "Si", "C", "Si", "C", "C", "C", "C", "C", "Si", "Si", "Si", "C", "Si", "Si", "C", "Si", "C", "Si", "C", "Si", "C", "Si", "C", "Si", "C", "Si", "C", "Si", "C", "Si", "C", "Si", "C", "Si", "C", "Si", "C", "Si", "C", "Si", "C", "Si", "C", "Si", "C", "Si", "C", "Si", "C", "Si", "C", "Si", "C", "Si", "C", "Si", "C", "Si", "C", "Si", "C", "Si", "C", "Si", "C", "Si", "C", "Si", "C", "Si", "C", "Si", "C", "Si", "C", "Si", "C", "Si", "C", "Si", "Si", "C", "C", "Si", "C", "C", "Si", "Si", "C", "Si", "C", "C", "Si", "C", "Si", "Si", "C", "C", "Si", "Si", "Fe", "Fe", "Fe", "Fe", "Fe", "B", "B", "B", "B", "B", "B", "B", "B", "B", "B", "B", "B", "B", "B", "B", "B", "Fe", "Fe", "Fe", "Fe", "B", "B", "B", "B", "B", "B", "B", "B", "B", "B", "B", "B", "B", "B", "B", "B", "Fe", "Fe", "Fe", "Fe", "B", "B", "B", "B", "B", "B", "B", "B", "B", "B", "B", "B", "B", "B", "B", "B", "Fe", "Fe", "Fe", "Fe", "B", "B", "B", "B", "B", "B", "B", "B", "B", "B", "B", "B", "B", "B", "B", "B"], "cartesian_positions_angstrom": [[4.538, 4.647, -12.709], [-1.686, 4.646, -12.547], [1.4, 6.784, -12.534], [1.431, 2.499, -12.534], [-0.141, 8.008, -11.873], [-3.204, 3.453, -11.783], [2.977, 3.566, -11.755], [-0.156, 3.61, -11.678], [0.176, 0.991, -11.689], [0.023, 5.474, -11.668], [-2.934, 6.138, -11.591], [3.189, 6.035, -11.587], [-1.743, 3.04, -11.039], [-4.808, 3.982, -11.05], [4.444, 3.347, -11.007], [1.448, 3.794, -10.932], [1.681, 1.301, -10.699], [1.592, 5.707, -10.671], [-1.448, 5.876, -10.624], [-1.558, 1.216, -10.622], [-2.797, 4.568, -10.193], [0.084, 7.008, -10.192], [-0.015, 2.271, -10.146], [3.003, 4.594, -9.963], [0.075, 4.611, -9.825], [-4.863, 4.497, -9.025], [1.619, 6.41, -8.514], [-3.103, 3.333, -8.532], [-1.6, 2.193, -8.48], [-1.55, 6.538, -8.474], [3.122, 3.295, -8.463], [1.588, 2.306, -8.423], [-0.019, 3.275, -8.397], [0.047, 7.554, -8.349], [-4.617, 5.404, -6.96], [-1.558, 1.1, -6.935], [-1.533, 5.445, -6.931], [-3.054, 4.351, -6.945], [3.095, 4.34, -6.929], [-0.004, 4.366, -6.924], [1.561, 5.414, -6.911], [-0.041, 0.011, -6.904], [1.543, 6.534, -5.392], [0.002, 3.265, -5.387], [-1.542, 6.53, -5.384], [-3.076, 3.27, -5.394], [-1.54, 2.184, -5.387], [3.077, 3.254, -5.383], [1.536, 2.174, -5.398], [-0.004, 7.62, -5.378], [-3.079, 4.354, -3.848], [1.539, 5.442, -3.848], [0.0, 0.0, -3.848], [-1.539, 5.442, -3.848], [0.0, 4.354, -3.848], [-1.539, 1.088, -3.848], [3.079, 4.354, -3.848], [1.539, 1.088, -3.848], [-1.539, 6.531, -2.309], [-3.079, 3.265, -2.309], [1.539, 2.177, -2.309], [0.0, 7.619, -2.309], [1.539, 6.531, -2.309], [0.0, 3.265, -2.309], [-1.539, 2.177, -2.309], [3.079, 3.265, -2.309], [-6.157, 4.354, -0.77], [-1.539, 5.442, -0.77], [3.079, 4.354, -0.77], [1.539, 1.088, -0.77], [-3.079, 4.354, -0.77], [1.539, 5.442, -0.77], [0.0, 4.354, -0.77], [-1.539, 1.088, -0.77], [1.539, 2.177, 0.77], [0.0, 7.619, 0.77], [-1.539, 2.177, 0.77], [3.079, 3.265, 0.77], [-1.539, 6.531, 0.77], [-3.079, 3.265, 0.77], [1.539, 6.531, 0.77], [0.0, 3.265, 0.77], [3.079, 4.354, 2.309], [1.539, 1.088, 2.309], [0.0, 4.354, 2.309], [-1.539, 1.088, 2.309], [-6.157, 4.354, 2.309], [-1.539, 5.442, 2.309], [-3.079, 4.354, 2.309], [1.539, 5.442, 2.309], [-1.539, 2.177, 3.848], [3.079, 3.265, 3.848], [1.539, 6.531, 3.848], [0.0, 3.265, 3.848], [1.539, 2.177, 3.848], [0.0, 7.619, 3.848], [-1.539, 6.531, 3.848], [-3.079, 3.265, 3.848], [0.002, 4.351, 5.386], [-1.542, 1.087, 5.39], [-3.076, 4.352, 5.39], [1.537, 5.448, 5.397], [3.074, 4.354, 5.389], [-4.616, 5.438, 5.394], [-0.001, -0.001, 5.385], [-1.539, 5.44, 5.388], [-1.543, 6.534, 6.922], [0.002, 3.251, 6.914], [1.545, 2.174, 6.932], [-1.537, 2.178, 6.929], [-0.002, 7.617, 6.922], [3.075, 3.267, 6.928], [1.536, 6.531, 6.95], [-3.076, 3.262, 6.944], [-1.512, 5.438, 8.454], [6.12, 4.351, 8.449], [-3.053, 4.386, 8.452], [-1.558, 1.089, 8.462], [-0.013, 4.33, 8.46], [1.529, 5.417, 8.474], [1.5, 1.08, 8.474], [3.079, 4.357, 8.493], [3.108, 3.205, 9.887], [1.478, 2.301, 9.945], [-1.478, 6.532, 9.989], [-0.058, 3.295, 9.988], [0.016, 7.683, 10.021], [-1.472, 2.08, 10.066], [1.399, 6.346, 10.096], [-4.352, 4.307, 10.283], [-0.084, 4.541, 11.54], [-3.092, 2.396, 11.57], [-0.148, 0.157, 11.613], [3.01, 2.384, 11.623], [1.468, 1.216, 12.006], [1.49, 5.578, 12.047], [-1.546, 5.707, 12.045], [-1.587, 1.331, 12.058], [-4.301, 3.885, 12.333], [1.827, 3.895, 12.398], [-1.273, 3.072, 12.454], [-1.274, 7.413, 12.476], [2.991, 5.268, 12.958], [-0.075, 1.709, 12.98], [-0.073, 6.059, 12.994], [-3.151, 5.243, 13.002], [0.235, 3.429, 13.136], [3.305, 3.551, 13.169], [-2.845, 3.54, 13.17], [0.243, 7.786, 13.177], [1.767, 2.381, 13.895], [-1.313, 4.57, 13.925], [1.749, 6.737, 13.923], [4.833, 4.576, 13.923], [-2.975, 5.64, 14.769], [3.176, 5.643, 14.76], [0.102, 1.329, 14.767], [0.098, 5.67, 14.768], [3.451, 3.111, 14.951], [-2.71, 3.112, 14.949], [0.374, 3.844, 14.94], [0.378, 8.208, 14.95], [-4.622, 5.287, 15.582], [1.539, 5.286, 15.58], [-1.548, 1.676, 15.588], [-1.543, 6.028, 15.589], [1.812, 3.466, 15.735], [-4.34, 3.472, 15.745], [-1.267, 3.491, 15.746], [4.896, 3.49, 15.747], [-2.906, 4.574, 16.572], [3.253, 4.566, 16.562], [0.169, 2.397, 16.571], [0.177, 6.747, 16.565], [1.619, 1.311, 17.376], [1.627, 5.663, 17.376], [-1.455, 1.289, 17.379], [-1.453, 5.654, 17.382], [1.897, 3.118, 17.543], [-4.259, 3.117, 17.543], [-1.178, 3.846, 17.543], [4.977, 3.839, 17.544], [-0.007, 0.935, 18.203], [-0.004, 5.3, 18.198], [3.072, 6.017, 18.202], [-3.091, 6.022, 18.193], [0.272, 3.498, 18.367], [0.266, 7.837, 18.364], [-2.807, 3.46, 18.358], [3.344, 3.476, 18.361], [-4.442, 4.559, 19.173], [1.72, 4.584, 19.18], [-1.349, 2.386, 19.176], [-1.368, 6.748, 19.19], [0.094, 1.301, 20.01], [0.084, 5.644, 20.005], [3.164, 5.675, 20.013], [-3.004, 5.635, 19.969], [0.361, 3.114, 20.159], [0.36, 7.466, 20.163], [-2.724, 3.828, 20.142], [3.432, 3.869, 20.148], [4.617, 5.331, 20.829], [-1.546, 5.262, 20.774], [1.516, 6.02, 20.815], [1.536, 1.665, 20.804], [-1.298, 3.455, 20.971], [4.891, 3.534, 20.965], [-4.361, 3.497, 20.992], [1.8, 3.483, 20.983]]}, "structure_relaxed_in_r2scan": {"lattice_angstrom": [[6.157, 4.354, 0.0], [-6.157, 4.354, 0.0], [-1.287, -2.255, 34.38]], "species": ["Fe", "Fe", "Fe", "Fe", "B", "B", "B", "B", "B", "B", "B", "B", "B", "B", "B", "B", "B", "B", "B", "B", "Fe", "Fe", "Fe", "Fe", "Fe", "Fe", "Si", "C", "Si", "Si", "C", "Si", "C", "C", "C", "C", "C", "Si", "Si", "Si", "C", "Si", "Si", "C", "Si", "C", "Si", "C", "Si", "C", "Si", "C", "Si", "C", "Si", "C", "Si", "C", "Si", "C", "Si", "C", "Si", "C", "Si", "C", "Si", "C", "Si", "C", "Si", "C", "Si", "C", "Si", "C", "Si", "C", "Si", "C", "Si", "C", "Si", "C", "Si", "C", "Si", "C", "Si", "C", "Si", "C", "Si", "C", "Si", "C", "Si", "C", "Si", "C", "Si", "C", "Si", "C", "Si", "C", "Si", "C", "Si", "Si", "C", "C", "Si", "C", "C", "Si", "Si", "C", "Si", "C", "C", "Si", "C", "Si", "Si", "C", "C", "Si", "Si", "Fe", "Fe", "Fe", "Fe", "Fe", "B", "B", "B", "B", "B", "B", "B", "B", "B", "B", "B", "B", "B", "B", "B", "B", "Fe", "Fe", "Fe", "Fe", "B", "B", "B", "B", "B", "B", "B", "B", "B", "B", "B", "B", "B", "B", "B", "B", "Fe", "Fe", "Fe", "Fe", "B", "B", "B", "B", "B", "B", "B", "B", "B", "B", "B", "B", "B", "B", "B", "B", "Fe", "Fe", "Fe", "Fe", "B", "B", "B", "B", "B", "B", "B", "B", "B", "B", "B", "B", "B", "B", "B", "B"], "cartesian_positions_angstrom": [[4.545, 4.662, -12.674], [-1.675, 4.653, -12.546], [1.413, 6.777, -12.547], [1.445, 2.505, -12.577], [-0.117, 8.039, -11.841], [-3.195, 3.451, -11.757], [2.986, 3.535, -11.752], [-0.137, 3.61, -11.673], [0.21, 0.998, -11.654], [0.027, 5.48, -11.637], [-2.919, 6.154, -11.546], [3.197, 6.048, -11.567], [-1.734, 3.047, -11.016], [-4.769, 4.009, -11.014], [4.447, 3.382, -10.962], [1.438, 3.766, -10.909], [1.693, 1.338, -10.606], [1.584, 5.707, -10.627], [-1.436, 5.904, -10.576], [-1.538, 1.192, -10.596], [-2.795, 4.606, -10.193], [0.124, 7.016, -10.229], [-0.019, 2.287, -10.14], [2.998, 4.59, -9.991], [0.054, 4.604, -9.817], [-4.856, 4.464, -8.985], [1.578, 6.389, -8.498], [-3.126, 3.357, -8.514], [-1.632, 2.203, -8.489], [-1.574, 6.504, -8.461], [3.124, 3.305, -8.449], [1.588, 2.324, -8.431], [-0.043, 3.275, -8.399], [0.018, 7.495, -8.343], [-4.618, 5.414, -6.966], [-1.559, 1.109, -6.938], [-1.542, 5.431, -6.91], [-3.055, 4.351, -6.917], [3.099, 4.343, -6.916], [-0.002, 4.368, -6.924], [1.568, 5.408, -6.895], [-0.049, 0.013, -6.921], [1.541, 6.533, -5.39], [0.003, 3.264, -5.386], [-1.542, 6.528, -5.382], [-3.079, 3.264, -5.383], [-1.538, 2.184, -5.388], [3.082, 3.253, -5.377], [1.537, 2.18, -5.398], [-0.004, 7.622, -5.387], [-3.079, 4.354, -3.848], [1.539, 5.442, -3.848], [0.0, 0.0, -3.848], [-1.539, 5.442, -3.848], [0.0, 4.354, -3.848], [-1.539, 1.088, -3.848], [3.079, 4.354, -3.848], [1.539, 1.088, -3.848], [-1.539, 6.531, -2.309], [-3.079, 3.265, -2.309], [1.539, 2.177, -2.309], [0.0, 7.619, -2.309], [1.539, 6.531, -2.309], [0.0, 3.265, -2.309], [-1.539, 2.177, -2.309], [3.079, 3.265, -2.309], [-6.157, 4.354, -0.77], [-1.539, 5.442, -0.77], [3.079, 4.354, -0.77], [1.539, 1.088, -0.77], [-3.079, 4.354, -0.77], [1.539, 5.442, -0.77], [0.0, 4.354, -0.77], [-1.539, 1.088, -0.77], [1.539, 2.177, 0.77], [0.0, 7.619, 0.77], [-1.539, 2.177, 0.77], [3.079, 3.265, 0.77], [-1.539, 6.531, 0.77], [-3.079, 3.265, 0.77], [1.539, 6.531, 0.77], [0.0, 3.265, 0.77], [3.079, 4.354, 2.309], [1.539, 1.088, 2.309], [0.0, 4.354, 2.309], [-1.539, 1.088, 2.309], [-6.157, 4.354, 2.309], [-1.539, 5.442, 2.309], [-3.079, 4.354, 2.309], [1.539, 5.442, 2.309], [-1.539, 2.177, 3.848], [3.079, 3.265, 3.848], [1.539, 6.531, 3.848], [0.0, 3.265, 3.848], [1.539, 2.177, 3.848], [0.0, 7.619, 3.848], [-1.539, 6.531, 3.848], [-3.079, 3.265, 3.848], [0.003, 4.354, 5.386], [-1.54, 1.086, 5.389], [-3.076, 4.353, 5.388], [1.541, 5.447, 5.396], [3.076, 4.353, 5.392], [-4.614, 5.439, 5.393], [0.002, 0.0, 5.384], [-1.539, 5.441, 5.387], [-1.54, 6.535, 6.922], [0.003, 3.257, 6.912], [1.544, 2.179, 6.928], [-1.536, 2.18, 6.927], [0.001, 7.619, 6.921], [3.079, 3.265, 6.932], [1.541, 6.533, 6.947], [-3.072, 3.264, 6.934], [-1.51, 5.444, 8.456], [6.117, 4.361, 8.439], [-3.059, 4.387, 8.445], [-1.56, 1.093, 8.461], [-0.01, 4.331, 8.462], [1.533, 5.415, 8.467], [1.5, 1.087, 8.479], [3.083, 4.352, 8.492], [3.126, 3.18, 9.885], [1.5, 2.296, 9.951], [-1.448, 6.528, 10.007], [-0.053, 3.29, 9.986], [0.036, 7.713, 10.019], [-1.446, 2.048, 10.076], [1.404, 6.334, 10.082], [-4.323, 4.241, 10.298], [-0.026, 4.6, 11.552], [-3.084, 2.42, 11.594], [-0.125, 0.181, 11.653], [3.031, 2.4, 11.671], [1.5, 1.215, 11.953], [1.524, 5.598, 12.061], [-1.54, 5.698, 12.054], [-1.589, 1.344, 12.046], [-4.313, 3.888, 12.33], [1.843, 3.904, 12.381], [-1.263, 3.113, 12.412], [-1.262, 7.423, 12.474], [3.001, 5.297, 12.976], [-0.072, 1.716, 12.964], [-0.072, 6.059, 12.997], [-3.168, 5.257, 13.003], [0.223, 3.437, 13.132], [3.296, 3.574, 13.185], [-2.865, 3.56, 13.17], [0.244, 7.773, 13.19], [1.752, 2.401, 13.941], [-1.339, 4.573, 13.966], [1.749, 6.729, 13.971], [4.839, 4.589, 13.934], [-2.982, 5.675, 14.775], [3.178, 5.665, 14.766], [0.101, 1.323, 14.761], [0.094, 5.662, 14.769], [3.455, 3.146, 14.952], [-2.71, 3.135, 14.945], [0.369, 3.835, 14.934], [0.382, 8.212, 14.95], [-4.621, 5.312, 15.585], [1.539, 5.314, 15.593], [-1.536, 1.667, 15.589], [-1.537, 6.031, 15.588], [1.818, 3.495, 15.74], [-4.332, 3.494, 15.746], [-1.259, 3.485, 15.747], [4.909, 3.494, 15.747], [-2.899, 4.586, 16.582], [3.255, 4.583, 16.578], [0.176, 2.401, 16.58], [0.181, 6.755, 16.582], [1.618, 1.325, 17.395], [1.62, 5.677, 17.397], [-1.459, 1.3, 17.399], [-1.456, 5.66, 17.394], [1.898, 3.14, 17.554], [-4.259, 3.139, 17.555], [-1.184, 3.846, 17.557], [4.983, 3.847, 17.556], [-0.008, 0.962, 18.218], [-0.009, 5.321, 18.217], [3.069, 6.021, 18.219], [-3.084, 6.022, 18.204], [0.268, 3.505, 18.378], [0.273, 7.851, 18.376], [-2.811, 3.475, 18.374], [3.348, 3.488, 18.37], [-4.446, 4.57, 19.189], [1.709, 4.583, 19.185], [-1.366, 2.409, 19.194], [-1.369, 6.763, 19.18], [0.078, 1.33, 20.032], [0.075, 5.674, 20.029], [3.151, 5.666, 20.036], [-3.008, 5.66, 19.999], [0.343, 3.145, 20.175], [0.353, 7.49, 20.184], [-2.745, 3.838, 20.172], [3.424, 3.861, 20.167], [4.604, 5.347, 20.846], [-1.55, 5.305, 20.802], [1.515, 6.012, 20.844], [1.534, 1.662, 20.832], [-1.31, 3.486, 20.999], [4.88, 3.527, 20.987], [-4.37, 3.498, 21.027], [1.789, 3.482, 21.015]]}}], "notes_on_the_results": {"notes": ["at electron barriers under 0.02 eV the Fermi level is inside r²SCAN's own conduction band, whose electrons may hold the barrier up", "the search could add or remove atoms at the chemical potentials given, as if from a reservoir, and the interface energy includes what that gained; had the two crystals been their only source, with pure elements left over, the same cells would give 2.49 J/m², or less if those elements reacted in turn"]}, "run_times": ["structure search with the learned potential PET-MAD, 3 runs (113 to 210 atoms): 1,147 to 1,327 s each on 16 vCPUs (AMD EPYC).", "r²SCAN relaxation in our DFT code, 3 runs (113 to 210 atoms): 213 to 509 s each on 16 vCPUs (Intel Xeon).", "r²SCAN single point in our DFT code (113 atoms): 447 s on 16 vCPUs (Intel Xeon).", "r²SCAN single point in our DFT code, 2 runs (184 to 210 atoms): 135 to 589 s each on 16 vCPUs (Intel Xeon)."]}